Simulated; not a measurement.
{"material": "Fd-3m LiZn(100) on I4/mmm Pt₂Si(100)", "family": "joints between two conductors", "design": {"substrate": "Pt2Si", "film": "LiZn", "fit": 1}, "method": "One abrupt interface between two stoichiometric slabs in vacuum, at 0 K, with the film strained to the substrate. Indices are on the axes of each space group's standard setting. Each crystal was relaxed beforehand in r²SCAN+rVV10 in VASP. The learned potential PET-MAD ranked its faces and endings, and with D3 chose the arrangement, and but for magnetic metals and some other magnets set the film's thinning and inner displacements and each slab's far face, which DFT holds as they are. r²SCAN+rVV10 in our DFT code (PAW, 480 eV, dipole correction) relaxed up to 6 Å on each side of the interface, and the same atoms of each slab alone, for up to three pairs of endings. The values are those of the pair with the highest work of separation less the cost of its two cuts, which is the potential's less what the bare slabs gain in DFT.", "check_against_measurements": {"summary": "The works were compared with published values for 30 pairs. The 6 pairs of solid elements, whose values rest on estimated surface energies, were 0.27 J/m² off (root mean square), but the 24 of a metal on a carbide, nitride or boride, mostly measured as liquid drops and then raised by 28% (the median by which the solid metals' calculated surface energies exceed their liquids' measured surface tensions), were 1.3 J/m² too high on average, and their differences hardly beat predicting none (1.15 against 1.26 J/m²). The work functions of 41 faces, nearly all of elements, were 0.31 eV off, and 0.11 eV too low on average. Works between other compounds, and the distance, are unchecked. About a fifth of the library was added after this comparison: most of its magnets, ordered alloys and semimetals, every crystal of over 24 atoms, and those with Pr, Nd or a noble gas.", "properties": {"work of separation": {"bar": "missed, with an error in a change of 1.18 J/m², against a bar of 0.45 and 1.44 for predicting no change", "least_change_taken_as_resolved": "1.45 J/m²"}, "contact potential": {"bar": "missed, with an error in a change of 0.41 eV, against a bar of 0.30 and 0.82 for predicting no change", "least_change_taken_as_resolved": "0.45 eV"}}}, "warnings": ["Nothing tests how far the two crystals would react in time, or whether this interface could be grown. Other faces, endings or oxygen contents can give very different values."], "caution": "Some of these results are doubtful; see the notes after them.", "substrate": {"formula": "Pt2Si", "space_group": "I4/mmm", "lattice_lengths_A": [3.938, 3.938, 5.954], "face": "(100)", "cells_in_the_ending": 1, "outer_planes_before_relaxing": "Pt₂Si, Pt₂Si at 2.0 Å", "on_the_relaxed_bare_face": "each element's outermost atom lies at a depth of 0.0 Å for Si and 0.1 Å for Pt", "bare_work_function_eV": 5.33}, "film": {"formula": "LiZn", "space_group": "Fd-3m", "lattice_lengths_A": [6.076, 6.076, 6.076], "face": "(100)", "cells_in_the_ending": 1, "outer_planes_before_relaxing": "LiZn, LiZn at 1.5 Å", "on_the_relaxed_bare_face": "each element's outermost atom lies at a depth of 0.0 Å for Li and 0.5 Å for Zn", "note": "The lattice lengths are the unstrained crystal's, and the bare levels the strained film's.", "bare_work_function_eV": 3.36}, "fit": "4 cells of LiZn(100) on 3 of Pt₂Si(100), with [001] along [001], in 70.3 Å² and 118 atoms; the film is strained by −2.0% and −2.8% in the plane and +3.9% along its normal", "values": {"work_of_separation_J_per_m2": 2.71, "shortest_distance_across_A": 2.36, "contact_potential_eV": -1.98}, "standard_errors": {}, "definitions": {"work_of_separation_J_per_m2": "The energy to part the interface into two relaxed slabs, with the film still strained.", "shortest_distance_across_A": "The shortest distance between an atom of the substrate and one of the film.", "contact_potential_eV": "The film's work function less the substrate's, on the bare faces that join."}, "search": ["the learned potential PET-MAD, with D3's dispersion, relaxed 32 placings, and has a work of separation of 2.94 J/m² for this one", "Pt₂Si ends, before relaxing and in one cell of its face, in Pt₂Si, Pt₂Si at 2.0 Å", "LiZn ends, before relaxing and in one cell of its face, in LiZn, LiZn at 1.5 Å"], "other_endings": [], "bonding": "shortest distance across 2.36 Å (Li–Si, the film's atom first); contacts within 1.17 times their covalent radii and 0.7 Å of both atoms' shortest: Li–Si 1.4 per nm² at 2.36 Å, Zn–Si 2.8 per nm² at 2.45 Å, Li–Pt 22.7 per nm² at 2.54–3.01 Å, Zn–Pt 14.2 per nm² at 2.58–2.69 Å", "structure": {"cell_A": [[0.0, 5.954, 0.0], [-11.814, 0.0, 0.0], [0.0, 0.0, 35.84]], "symbols": "Pt Pt Si Pt Pt Si Pt Pt Si Pt Pt Si Pt Pt Si Pt Pt Si Pt Pt Si Pt Pt Si Pt Pt Si Pt Pt Si Pt Pt Si Pt Pt Si Pt Pt Si Pt Pt Si Pt Pt Si Pt Pt Si Pt Pt Si Pt Pt Si Li Zn Li Zn Li Zn Li Zn Li Zn Li Zn Li Zn Li Zn Li Zn Li Zn Li Zn Li Zn Li Zn Li Zn Li Zn Li Zn Li Zn Li Zn Li Zn Li Zn Li Zn Li Zn Li Zn Li Zn Li Zn Li Zn Li Zn Li Zn Li Zn Li Zn Li Zn Li Zn", "substrate_atoms": 54, "positions_from_the_learned_potential_A": [[-7.88, 1.57, 6.58], [-7.88, 4.38, 6.59], [-5.91, 2.98, 6.51], [-5.91, 4.48, 8.53], [-5.91, 1.47, 8.53], [-7.88, 0.0, 8.41], [-7.88, 1.48, 10.47], [-7.88, 4.47, 10.47], [-5.91, 2.98, 10.46], [-5.91, 4.46, 12.44], [-5.9, 1.49, 12.45], [-7.89, 0.0, 12.43], [-7.9, 1.51, 14.4], [-7.91, 4.45, 14.4], [-5.91, 2.98, 14.44], [-5.94, 4.47, 16.39], [-5.89, 1.48, 16.4], [-7.86, 0.01, 16.27], [-3.94, 1.57, 6.58], [-3.94, 4.38, 6.59], [-1.97, 2.98, 6.51], [-1.97, 4.48, 8.53], [-1.97, 1.47, 8.53], [-3.94, 0.0, 8.41], [-3.94, 1.48, 10.47], [-3.94, 4.47, 10.47], [-1.97, 2.98, 10.46], [-1.98, 4.45, 12.43], [-1.98, 1.5, 12.42], [-3.93, 0.0, 12.43], [-3.9, 1.5, 14.41], [-3.92, 4.44, 14.4], [-1.98, 2.97, 14.53], [-1.86, 4.54, 16.48], [-1.85, 1.47, 16.54], [-3.97, 5.94, 16.28], [-0.0, 1.57, 6.58], [-0.0, 4.38, 6.59], [-9.85, 2.98, 6.51], [-9.85, 4.48, 8.53], [-9.85, 1.47, 8.53], [-11.81, 0.0, 8.41], [-11.81, 1.48, 10.47], [-0.0, 4.47, 10.47], [-9.84, 2.98, 10.46], [-9.83, 4.45, 12.42], [-9.83, 1.5, 12.42], [-0.0, 5.95, 12.39], [-0.0, 1.56, 14.29], [-11.81, 4.38, 14.29], [-9.84, 2.98, 14.54], [-9.96, 4.49, 16.54], [-9.97, 1.42, 16.48], [-0.0, 5.95, 16.01], [-4.42, 4.47, 29.33], [-1.47, 4.47, 28.87], [-2.94, 0.0, 27.42], [-2.94, 2.98, 27.49], [-1.47, 4.47, 25.86], [-4.42, 4.47, 25.92], [-2.94, 2.98, 24.37], [-2.94, 5.95, 24.37], [-4.39, 4.48, 22.84], [-1.42, 4.49, 22.84], [-2.8, 5.94, 21.21], [-2.85, 2.98, 21.38], [-1.56, 4.16, 19.39], [-4.37, 4.42, 19.92], [-3.77, 3.03, 17.23], [-2.93, 5.94, 18.47], [-10.33, 4.47, 29.33], [-7.38, 4.47, 28.87], [-8.85, 0.0, 27.42], [-8.85, 2.98, 27.49], [-7.37, 4.47, 25.86], [-10.33, 4.47, 25.92], [-8.85, 2.98, 24.37], [-8.85, 5.95, 24.37], [-10.38, 4.5, 22.84], [-7.42, 4.48, 22.83], [-8.99, 0.03, 21.21], [-8.94, 2.97, 21.38], [-7.46, 4.41, 19.91], [-10.31, 4.33, 19.61], [-8.05, 2.91, 17.25], [-8.87, 0.03, 18.47], [-7.38, 1.49, 29.33], [-4.42, 1.49, 28.87], [-5.9, 2.98, 27.42], [-5.9, 0.0, 27.49], [-4.42, 1.49, 25.86], [-7.37, 1.49, 25.92], [-5.9, 5.95, 24.37], [-5.9, 2.98, 24.37], [-7.4, 1.48, 22.84], [-4.38, 1.47, 22.83], [-5.9, 2.98, 21.37], [-5.9, 5.95, 21.35], [-4.34, 1.55, 19.91], [-7.42, 1.54, 19.92], [-5.89, 5.95, 18.46], [-5.9, 2.99, 18.52], [-1.47, 1.49, 29.33], [-10.33, 1.49, 28.87], [-11.8, 2.98, 27.42], [-11.8, 0.0, 27.49], [-10.33, 1.49, 25.86], [-1.47, 1.49, 25.92], [-11.8, 5.95, 24.37], [-11.8, 2.98, 24.37], [-1.41, 1.45, 22.84], [-10.38, 1.46, 22.84], [-11.81, 2.98, 21.24], [-11.8, 0.0, 21.09], [-10.24, 1.81, 19.4], [-1.49, 1.63, 19.61], [-11.8, 0.01, 18.35], [-0.0, 2.98, 17.68]], "relaxed_positions_A": [[-7.88, 1.57, 6.58], [-7.88, 4.38, 6.59], [-5.91, 2.98, 6.51], [-5.91, 4.48, 8.53], [-5.91, 1.47, 8.53], [-7.88, 0.0, 8.41], [-7.88, 1.48, 10.47], [-7.88, 4.47, 10.47], [-5.91, 2.98, 10.46], [-5.91, 4.46, 12.45], [-5.9, 1.49, 12.45], [-7.88, 0.0, 12.43], [-7.89, 1.51, 14.4], [-7.91, 4.45, 14.41], [-5.91, 2.98, 14.45], [-5.94, 4.47, 16.41], [-5.88, 1.49, 16.41], [-7.85, 0.02, 16.28], [-3.94, 1.57, 6.58], [-3.94, 4.38, 6.59], [-1.97, 2.98, 6.51], [-1.97, 4.48, 8.53], [-1.97, 1.47, 8.53], [-3.94, 0.0, 8.41], [-3.94, 1.48, 10.47], [-3.94, 4.47, 10.47], [-1.97, 2.98, 10.46], [-1.98, 4.46, 12.43], [-1.99, 1.5, 12.43], [-3.94, -0.0, 12.43], [-3.9, 1.5, 14.41], [-3.92, 4.44, 14.41], [-1.98, 2.97, 14.53], [-1.86, 4.53, 16.47], [-1.85, 1.46, 16.53], [-3.96, 5.94, 16.28], [-0.0, 1.57, 6.58], [-0.0, 4.38, 6.59], [-9.85, 2.98, 6.51], [-9.85, 4.48, 8.53], [-9.85, 1.47, 8.53], [-11.81, 0.0, 8.41], [-11.81, 1.48, 10.47], [-0.0, 4.47, 10.47], [-9.84, 2.98, 10.46], [-9.83, 4.46, 12.43], [-9.83, 1.5, 12.43], [0.0, 5.96, 12.39], [-0.01, 1.56, 14.29], [-11.8, 4.39, 14.29], [-9.83, 2.98, 14.53], [-9.96, 4.5, 16.53], [-9.95, 1.42, 16.47], [0.0, 5.95, 15.99], [-4.43, 4.47, 29.43], [-1.47, 4.47, 28.98], [-2.95, 0.01, 27.52], [-2.95, 2.98, 27.6], [-1.47, 4.47, 25.96], [-4.42, 4.47, 26.03], [-2.95, 2.98, 24.48], [-2.95, 5.96, 24.47], [-4.4, 4.49, 22.91], [-1.44, 4.48, 22.94], [-2.79, 5.93, 21.26], [-2.86, 2.99, 21.42], [-1.55, 4.13, 19.43], [-4.36, 4.43, 19.94], [-3.76, 3.04, 17.25], [-2.89, 5.92, 18.48], [-10.33, 4.47, 29.43], [-7.38, 4.47, 28.98], [-8.85, 0.01, 27.52], [-8.86, 2.98, 27.6], [-7.38, 4.47, 25.96], [-10.33, 4.47, 26.03], [-8.85, 2.98, 24.48], [-8.85, 5.96, 24.47], [-10.37, 4.5, 22.93], [-7.42, 4.49, 22.91], [-9.01, 0.03, 21.26], [-8.94, 2.97, 21.42], [-7.48, 4.4, 19.94], [-10.33, 4.34, 19.65], [-8.06, 2.91, 17.27], [-8.91, 0.04, 18.48], [-7.38, 1.5, 29.43], [-4.43, 1.49, 28.98], [-5.9, 2.98, 27.52], [-5.9, 0.01, 27.6], [-4.42, 1.49, 25.96], [-7.38, 1.49, 26.03], [-5.9, 5.96, 24.48], [-5.9, 2.98, 24.47], [-7.4, 1.47, 22.91], [-4.38, 1.47, 22.91], [-5.9, 2.98, 21.4], [-5.9, 5.96, 21.37], [-4.32, 1.56, 19.94], [-7.43, 1.53, 19.94], [-5.9, 5.96, 18.5], [-5.9, 2.98, 18.52], [-1.47, 1.5, 29.43], [-10.33, 1.49, 28.98], [-11.81, 2.98, 27.52], [-11.81, 0.01, 27.6], [-10.33, 1.49, 25.96], [-1.47, 1.49, 26.03], [-11.81, 5.96, 24.48], [-11.81, 2.98, 24.47], [-1.43, 1.46, 22.93], [-10.37, 1.48, 22.94], [-11.81, 2.98, 21.32], [-11.81, 0.0, 21.13], [-10.25, 1.83, 19.43], [-1.47, 1.63, 19.65], [-11.81, 0.01, 18.35], [0.0, 2.98, 17.64]], "largest_force_eV_per_A": 0.021}, "notes_on_the_results": {"warnings": ["The joined cell has rearranged, moving an atom of Li in LiZn by 1.3 Å, and another search could end elsewhere."]}, "run_times": ["structure search with the learned potential PET-MAD and D3 (118 atoms): 171 s on 16 vCPUs (AMD EPYC).", "r²SCAN+rVV10 relaxation of a slab in our DFT code, 3 runs (54 to 118 atoms): 73 to 247 s each on 16 vCPUs (AMD EPYC, Intel Xeon).", "r²SCAN+rVV10 single point of a slab in our DFT code, 3 runs (54 to 118 atoms): 58 to 276 s each on 16 vCPUs (AMD EPYC)."]}